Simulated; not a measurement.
{"formula": "Sc4Mg3Fe", "space_group": "P4/mmm", "property": "magnetic ground state among collinear orders", "method": {"name": "r²SCAN", "program": "dft", "known_error": "On metals of V to Ni other than oxides and halides in our tests, it told rightly whether a magnet has a net moment or is an antiferromagnet in 82 of 96, made strong magnets' net moments 14% too large on average, and gave moments to 13 of 22 that have no magnetic order. Its competing phases and elements may have used any of our builds. Put on one zero, their energies agreed within 0.13 meV per atom in nine of ten, but about one magnetic run in fifty ended in another state."}, "notes": ["The moments are spins alone, and a site's is that within a sphere whose radius is about 0.4 of its atom's shortest bond.", "A label such as Sc1 counts that element's sites, in the structure's order.", "r²SCAN puts the magnetic metals Cr, Fe and Co too low in energy beside many of their compounds, so one that has been made can seem unstable, most of all where that element is among its competing phases.", "Plain r²SCAN's moments in the antiferromagnetic metals that we tested were about right where the measured ones are large, but 1 to 2 μB too high where those are about 2 μB or less. Plain r²SCAN also gives moments, small or large, to many metals that have no magnetic order."], "caution": "Some of these results are doubtful; see the notes after them.", "values": {"magnetic_order": "antiferromagnetic", "kind_of_order_is_decided_in_this_method": false, "net_moment_μB_per_formula_unit": 0.0, "site_moments_μB": {"Sc1": [0.04, -0.04], "Sc2": [0.32, -0.32], "Fe": [2.18, -2.18]}, "list_of_orders": [{"order": "the ground state's order (spins opposed in none of the Fe–Fe pairs at 3.25 Å and all at 16.46 Å)", "energy_meV_per_magnetic_atom": -0.2}, {"order": "parallel spins", "energy_meV_per_magnetic_atom": 0}, {"order": "spins opposed in all of the Fe–Fe pairs at 3.25 Å and none at 16.46 Å (1.0 μB on Fe)", "energy_meV_per_magnetic_atom": 83}, {"order": "spins opposed in half of the Fe–Fe pairs at 3.25 Å and all at 16.46 Å", "energy_meV_per_magnetic_atom": 85}]}, "structure": {"cell": {"a": 3.25, "c": 16.458}, "sites": [["Sc", "2g", 0, 0, 0.1354], ["Sc", "2g", 0, 0, 0.4079], ["Mg", "1c", 0.5, 0.5, 0], ["Mg", "2h", 0.5, 0.5, 0.2687], ["Fe", "1d", 0.5, 0.5, 0.5]], "relaxed_in": "r²SCAN", "starting_structure": "a calculated one from the Alexandria database"}, "ground_state": {"method": "r²SCAN", "program": "dft", "energy_above_hull_meV_per_atom": 37}, "notes_on_the_results": {"notes": ["By their coarse meshes of k-points, the list's energies can be several meV off.", "The magnetic order is undecided, since the lowest states are too close to rank with confidence. One of them has a net moment of 0.7 μB per formula unit, and the values are for another. Spins are parallel out to 16.25 Å, and opposed in all of the Fe–Fe pairs at 16.46 Å and in none at 16.57 Å. The spins form alternating (001) layers, 16.5 Å apart.", "This is the lowest state found from 18 collinear starts. The list's distances and energies, per Fe, are from rougher runs with fewer k-points, on one structure close to the final one. With the two compared states relaxed and with the full k-points, this state lies 0.2 meV per Fe below parallel spins."]}}